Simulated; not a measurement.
{"formula": "Ag2O3", "space_group": "Fdd2", "property": "point defect", "of": {"defect": "Tm on Ag's site"}, "method": {"name": "r²SCAN supercell at one k-point, searched from several starting structures in PBEsol, relaxed in VASP, given its energies by single points in our DFT code, corrected for its size, and set against HSE06's band edges, with the 4f electrons of Tm held in the core, as many as Tm³⁺ has", "program": "VASP 6.6.1 for the supercells' structures, with our DFT code for their energies, our DFT code for the band edges and the permittivity, and pydefect 0.10.1 for the correction", "known_error": "This sort of defect wasn't checked systematically, but donors' levels deeper than 0.1 eV were 0.4 eV from measured ones on average, and anion vacancies' 0.6 eV; any level at which the 4f shell of Tm gains or loses an electron is missing, and so is any charge that needs one; formation energies were 0.5 eV off for Schottky and Frenkel pairs, nearly all in halides, and a like calculation of neutral oxygen vacancies was 0.8 eV off. All those tests but the oxygen vacancies' had VASP's energies for the supercells, and not our DFT code's. The cells weren't relaxed again in our DFT code, which would usually change the energies only slightly."}, "notes": ["Charges from +2 to −2 were calculated, in a supercell of 80 atoms whose images lie 10.5 Å apart. There, at one mean-value k-point, away from Γ, VASP relaxed 15 defect structures with PBEsol, and then, with r²SCAN, the best at each charge that the defect held. A relaxation stops, often at its first step in the second functional, once it is predicted to gain under 4 meV more in the first or 8 meV in the second, and that gain is counted. One that runs out of steps may have up to 50 meV left. The size correction (after Kumagai and Oba) uses a static permittivity of 9.2 to 15.6 by axis.", "The 4f electrons of Tm are held in the core, so any band edge, level or trapping that they would bring is left out.", "The remaining notes are on the crystal's structure and ground state.", "In our tests on oxides and fluorides of Cu or Ag that is beyond divalent, the gap in r²SCAN was typically 45 to 65% narrower than HSE06's, which may itself be too wide."], "caution": "Some of these results are doubtful; see the notes after them.", "structure": {"cell": {"a": 10.495, "b": 12.902, "c": 3.695}, "sites": [["Ag", "16b", 0.1175, 0.2035, 0], ["O", "8a", 0, 0, 0.0864], ["O", "16b", 0.0173, 0.3323, 0.1199]], "relaxed_in": "r²SCAN", "starting_structure": "a measured one from the Crystallography Open Database"}, "values": {"host_band_gap_eV": 1.75, "stable_charges": null, "transition_levels": [{"charges": "+2/+1", "above_valence_band_eV": null, "below_conduction_band_eV": null}, {"charges": "+1/0", "above_valence_band_eV": null, "below_conduction_band_eV": null}], "formation_energy_with_fermi_level_at_valence_band_top_eV": {"+2": null, "+1": -0.36, "0": 0.61}, "formation_energy_with_fermi_level_in_mid_gap_eV": null, "growth_for_these_energies": {"chemical_potentials_from_elements_at_0_K_eV": {"Tm": -10.12, "Ag": -0.31}, "in_equilibrium_with": ["the phases into which the crystal would decompose, in its place", "solid AgO from the Materials Project", "solid TmAg₂O₄ (structure by analogy)"]}, "unpaired_electrons_outside_4f_shells": {"+2": null, "+1": 1, "0": 0}}, "ground_state": {"method": "r²SCAN", "program": "our DFT code", "energy_above_hull_meV_per_atom": 86, "magnetic_order": "none"}, "notes_on_the_results": {"notes": ["Aligned by the mean electrostatic potential, HSE06's valence-band top lies 0.86 eV below r²SCAN's, and its conduction-band bottom 0.21 eV above r²SCAN's, whose gap is 0.68 eV with the supercell's settings. Unless it is said below, a deep level stays put while those edges move, so its depth changes by that edge's shift.", "The formation energies and levels are from single points in our DFT code with r²SCAN, at the same k-point, on the structures that VASP relaxed: the perfect cell's and the defect's at charges of +2, +1 and 0. The elements' energies are our DFT code's too, as the chemical potentials are. The structures, the spins, the orbitals that decide which states count and the relaxation that follows a capture are VASP's. So are r²SCAN's own gap and band edges above. Our DFT code holds the 4f electrons of Tm in the core too, with an f projector that was set by agreement with VASP.", "At a charge of 0, it has 6 O at 2.14 to 2.32 Å, where Ag had 4 O at 1.96 to 2.05 Å, and lies 0.5 Å off the site. At a charge of +1, with one unpaired electron and 64% of the atoms' spin on one O, it has 6 O at 2.16 to 2.26 Å, where Ag had 4 O at 1.96 to 2.05 Å, and lies 0.6 Å off the site. At a charge of +2, it has 6 O at 2.13 to 2.29 Å, where Ag had 4 O at 1.96 to 2.05 Å, and lies 0.9 Å off the site, and one O atom has moved 1.0 Å off its site, and two O have formed a bond of 1.46 Å.", "By these energies the crystal can't form from O₂ at 1000 K and 1 bar (−1.10 eV for O), so, of the growths that its competing phases allow, the one that needs the least of that gas is taken, whether or not it is the best. These energies put the crystal 80 meV per atom above its competing phases of other formulas, so it is taken as level with them, which narrows the chemical potentials' range or fixes them.", "With the Fermi level near enough to the valence-band top its energy is below zero, so it would form until it had pushed the Fermi level back. No growth is in equilibrium with so unstable a crystal. Its own atoms' chemical potentials are on average 0.08 eV higher than those that are used, and one element's may be many times that, which would shift the formation energies, but not the levels.", "The charge +1 came out stable by no more than this method's error, so it may not be stable at all. An electron that might trap itself beside it wasn't sought. This Tm has no valence electron left to give once the defect's charge is 0, so at +2 the further holes are on the host's atoms. Only the nearest neighbours are listed, so longer bonds may be left out.", "With two or more holes, this defect may have a lower structure than the search found, since the atoms around it can then bond or move in more ways than were tried. So the values that this is likeliest to change aren't given, and the others are for the structures that were found."]}, "run_times": {"this_property": ["Our DFT code, r²SCAN single point (10 atoms, 81 k-points): 11 s on 4 vCPUs (AMD EPYC).", "Our DFT code, HSE06 single point with band energies (10 atoms, 192 k-points, bands at 5 k-points): 1.9 min on 16 vCPUs (AMD EPYC).", "Our DFT code, r²SCAN single point with band energies (10 atoms, 192 k-points, bands at 4 k-points): 13 s on 4 vCPUs (AMD EPYC).", "Our DFT code, r²SCAN DFPT Γ-point phonons, permittivity and Born charges with their ground state (10 atoms, 192 k-points, further k-points of its own for the field's response): 2.8 min on 4 vCPUs (Intel Xeon Platinum 8488C).", "pydefect, finite-size charge corrections, 18 runs: 2 to 5 s each on 4 vCPUs, summing to 45 s.", "Our DFT code, r²SCAN single point, 3 runs (80 atoms, 1 k-point): from 34 s (charged cell) to 55 s (spin-polarised, charged cell) on 16 vCPUs (Intel Xeon), summing to 2.1 min.", "Our DFT code, r²SCAN single point (80 atoms, 1 k-point): 39 s on 4 vCPUs (Intel Xeon).", "Its runs, timed or not, include those on the perfect crystal, and any on an element, but not those behind its hull of competing phases."]}}